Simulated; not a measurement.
{"formula": "CaLaGa", "space_group": "P6_3/mmc", "property": "plasma frequency and Fermi velocity", "method": {"name": "r²SCAN", "program": "The DFT code and BoltzTraP2 26.3.1", "known_error": "In our tests on 28 metals, its plasma frequencies missed the measured ones by 13% in the median and were mostly too high, most of all in the magnets Fe and FeSn, at 1.7 and 2.6 times the measured."}, "notes": ["BoltzTraP2 interpolated the bands from 1596 irreducible k-points. The sums over the Fermi surface are at 300 K, without spin–orbit coupling. The plasma frequency is Drude's, unscreened. All electrons are taken to have one mean free path λ, which isn't calculated. Correlations that make electrons heavier are left out."], "caution": "Some of these results are doubtful; see the notes after them.", "structure": {"cell": {"a": 5.364, "c": 6.94}, "sites": [["Ca", "2a", 0, 0, 0], ["La", "2c", "1/3", "2/3", 0.25], ["Ga", "2d", "1/3", "2/3", 0.75]], "relaxed_in": "r²SCAN", "starting_structure": "a calculated one from the Alexandria database"}, "values": {"plasma_frequency_eV": 0.8, "rms_fermi_velocity_1e5_m_per_s": 3.03, "resistivity_times_mean_free_path_1e-16_ohm_m2": 249, "lowest_plasma_frequency_eV": 0.66, "highest_plasma_frequency_eV": 1.02, "resistivity_times_mean_free_path_along_best_axis_1e-16_ohm_m2": 161, "resistivity_times_mean_free_path_along_worst_axis_1e-16_ohm_m2": 342}, "ground_state": {"method": "r²SCAN", "program": "dft", "energy_above_hull_meV_per_atom": 0, "magnetic_order": "none"}, "notes_on_the_results": {"notes": ["The plasma frequency is 0.66 eV in the ab plane and 1.02 along c, with a root mean square of 0.80. On their own k-mesh, these sums have 0.076 states per eV and atom at the Fermi level.", "The resistivity times λ is 342 × 10⁻¹⁶ Ω m² in the ab plane and 161 along c, with a harmonic mean of 249.", "In this method it has few carriers, whose number rests on a slight overlap of the bands, so these figures are only rough.", "The remaining notes are on the crystal's structure and ground state.", "The ground state's bands, in r²SCAN, touch or overlap only slightly, and that functional can close a real gap."]}, "run_times": {"this_property": ["r²SCAN single point with band energies, 2 runs (6 atoms, 384 k-points): 24 s (bands at 48 k-points) and 26 s (bands at 114 k-points) on 4 vCPUs.", "r²SCAN single point with band energies, 7 runs (6 atoms, 384 k-points): from 9 s (bands at 231 k-points) to 21 s (bands at 1,596 k-points) on 16 vCPUs (AMD EPYC), summing to 1.9 min.", "BoltzTraP2, band interpolation and Boltzmann transport, 5 runs (6 atoms, 4 bands): from 2 s (48 irreducible k-points) to 22 s (1,596 irreducible k-points) on 4 vCPUs (Intel Xeon), summing to 32 s.", "Together these used 36 vCPU-minutes."]}}